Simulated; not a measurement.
{"subject": "A step of wet etching: the Ga–P bond of GaCl₂(H₂O)–PH₂, attacked in water by HF, with 3 further water molecules", "context": "The cluster is a free molecule that stands for one site of GaP, with no lattice to hold it. A metal starts with at most four neighbours here, fewer than it has in many solids, and so may react far more easily than its film. Its levels include its uptake of water, which is taken to be fast, so they aren't like for like with a nonmetal's. It can take up only the case's own few waters, which it shares with any second metal, so it may still have too few. The etchant is met in dilute HF. Clusters and etchants are crossed systematically, so this needn't be a workable etch, and one step's rate isn't a film's etch rate.", "cluster_smiles": "[OH2]->[Ga:1]([Cl])([Cl])[PH2:2]", "etchant_smiles": "[FH:3]", "numbered_atoms": "1 is the centre, 2 leaves it, and 3 or an atom like it attacks. Protons on N, O, S and halogens are free to move, so the names are of the starting forms.", "total_charge": 0, "method": {"search": "A learned potential (OrbMol-v2), with a correction for the solvent that we fitted to DFT, searched at random for the complexes, intermediates and saddles, with protons passing directly or by way of the other molecules. It kept only paths on which the named etchant breaks the named bond, though a water may bind the centre too, and which leave the cluster's other bonds whole. So an attack by another of the molecules, on another bond or on a capping group may be faster. Most of that search ran on a quicker network that we taught to copy the potential, which then refined the lowest. A second search tried more of the waters on each metal, and other ways of sharing them and their protons, at the minima and saddles of the likelier paths, and a third did so again at those that then seemed to decide the barrier. DFT converged those that seemed clearly lower, and ωB97M-V chose among them. B3LYP-D4 binds each of a metal's ligands about 10 kJ/mol more weakly than ωB97M-V. That, and its liking for H₃O⁺, were then allowed for in choosing those forms, the paths and the side wells. All structures are closed shells, so no path by way of radicals, or of the solid's own electrons and holes, was searched.", "structures_and_vibrations": "B3LYP-D4 in PySCF, in a C-PCM continuum of water with SMD's radii (but at least 2 Å for metals), then converged the lowest candidates, followed each saddle downhill to both its ends by relaxations in short steps, and gave the vibrations, by differences of its forces. Its basis is def2-SVP on H to F, and def2-TZVP on heavier atoms without the main groups' f functions, with diffuse functions on N, chalcogens and halogens. Every structure, vibration and energy here is from DFT or beyond. ", "energies": "Final energies are single points by PySCF, in the def2-TZVPD basis with density fitting, in SMD's continuum of water at 25 °C, with SMD18's radii for Br and I and at least 2 Å for each metal. Elements past Kr have def2's scalar-relativistic core potentials, and there is no other relativity, no spin–orbit coupling and no counterpoise correction. The second continuum is C-PCM, with 1.2 times the van der Waals radii (1.32 Å for H, and at least 2.4 Å for metals) and no surface tensions. The values in a vacuum are on the same structures. There most ions with two or more negative charges don't bind their last electrons, which only the basis holds in. CCSD(T) is a composite estimate of its basis limit in a vacuum, with ωB97M-V's solvation energy added: Hartree–Fock in quadruple zeta, MP2's correlation extrapolated from triple and quadruple zeta (both by PySCF), and Psi4's DLPNO-CCSD(T) less its local MP2 in triple zeta, with its normal cut-offs, but for a tight one on pairs and looser ones on triples. The bases are jun-cc-pV(n+d)Z for H, B to F and Al to Cl, cc-pwCVnZ for the d block, and aug-cc-pwCVnZ less its highest diffuse shell for the heavier p block, with core potentials from Cu on. The d block's outer cores and the heavier p block's d shells are correlated, and other cores are frozen. On 14 small reactions of ours, the local approximation was 0.014 eV (0.6% of their mean size) from canonical CCSD(T) on average, and at most 0.04 eV (3%), and bound every complex a little too weakly.", "charges_and_bond_orders": "Charges, Wiberg's bond orders (both in intrinsic atomic orbitals) and frontier levels are ωB97M-V's in SMD. Atoms are numbered by their lines in that point's own structure, and angles are in degrees.", "free_energies": "A free energy adds to each method's energy the zero-point and thermal terms of a rigid rotor and harmonic oscillator, with Grimme's free-rotor entropy for soft modes, at 1 mol/L. Each state is the lowest arrangement that was found for it, with no symmetry number or entropy of conformers, so values are for one bond. Changes of conformer and of hydrogen bonds, the moves of protons away from an intermediate's centre or within the reactants' and products' complexes, and a metal's uptake of water are all taken to be fast.", "barriers_and_rates": "The barrier is the largest rise in free energy along the path, from the separate reactants, their complex, or any intermediate that is reached before that rise's top. B3LYP-D4, with estimated thermal terms, judges which minima off the path are so reached. But where such a minimum seemed deep enough to raise the barrier, and its way in lay within about 30 kJ/mol of that top, ωB97M-V at 25 °C settles it for all methods. Every method's barrier is along the path that is lowest by ωB97M-V, which needn't be its own lowest. Rates are Eyring's, with no tunnelling or recrossing. The continuum is that of pure water at 25 °C at every temperature, which is a rough stand-in for a hot or concentrated bath, and its own entropy is counted in the energy. Bringing molecules together costs a gas's entropy here, so a barrier from the separate reactants probably grows too fast with temperature, by roughly 15 kJ/mol in 100 K, and these rates give no reliable activation energy."}, "known_errors": "These calculations missed their check against measurements, in every method. On 31 measured rates of molecules in water, ωB97M-V's barriers are 13 kJ/mol (17%) off on average, which is over a hundredfold in rate. It orders 49 of 53 clearly different pairs of molecules' rates rightly, but its differences are about as far off as the measured ones are large. Against 19 etch rates of Si, Ge and their compounds, each taken as one site's barrier, it's 27 kJ/mol (30%) off, and orders only 16 of 21 clear pairs rightly, so it doesn't predict selectivities. Its 22 activation energies are 30 kJ/mol (51%) too low on average. No molecule tested an oxidation, fluoride's attack on Si, or any bond of Si or Ge but Si–O, and nothing tested HfO₂, ZrO₂, a low-k film or any III–V compound but AlN. For metals, ωB97M-V's barriers are 15 kJ/mol (29%) too low on average for eight exchanges on dissolved Al and Ga. Against nine etch rates of metals' oxides they are 44 (54%) too low, and order only 8 of 14 clear pairs rightly. In our own tests, three new searches in place of the one, with an earlier and less thorough way of following them up, moved 102 barriers by 4 kJ/mol (6%) on average, 13 of them by over 10, and by at most 26. Converging and vibrating the structures again in a triple-zeta basis on every atom moved 21 smaller cases' barriers by 1.2 kJ/mol (1.4%) on average, and by at most 4. The forces leave out the grid's response. Adding it, on a finer grid, moved 34 structures' free energies by 0.3 kJ/mol on average (0.4% of a typical barrier), and by at most 3.", "separate_reactants": {"about": "The zero of every level is the cluster alone at 1 mol/L, and the etchant together with its waters at 1 mol/L, each in the continuum. Its metal has taken up no more water there, so the other levels include any that it then binds.", "cluster": {"centre": "Ga2", "centre's_charge": 0.8, "centre's_neighbours": [{"atoms": "Ga2–P3", "group": "PH₂, which leaves", "length_ang": 2.327, "bond_order": 0.96, "charge": -0.18}, {"atoms": "Ga2–O1", "group": "OH₂", "length_ang": 2.049, "bond_order": 0.36, "charge": -0.67, "hydrogen_bonds_accepted": 0, "angle_from_the_leaving_atom": 113}, {"atoms": "Ga2–Cl4", "group": "Cl", "length_ang": 2.227, "bond_order": 0.82, "charge": -0.43, "hydrogen_bonds_accepted": 0, "angle_from_the_leaving_atom": 118}, {"atoms": "Ga2–Cl5", "group": "Cl", "length_ang": 2.227, "bond_order": 0.81, "charge": -0.44, "hydrogen_bonds_accepted": 0, "angle_from_the_leaving_atom": 118}], "highest_filled_eV": -9.37, "lowest_empty_eV": 0.41}, "etchant_with_its_waters": {"molecules": "HF + 3 H₂O", "highest_filled_eV": -11.694}}, "mechanism": "binding first: the metal takes a new group, beside its waters or in place of one, and the bond breaks afterwards", "lowest_path_found": [{"point": "the reactants' complex", "molecules": "GaH₄POCl₂ + HF + 3 H₂O", "free_energy_at_25_C_kJ_per_mol": {"ωB97M-V": 7.2, "PBE0-D3(BJ)": 1.0, "r²SCAN-D4": 1.7, "LC-ωPBE-D3(BJ)": 5.0, "ωB97M-V in C-PCM": 6.1}, "energy_without_thermal_terms_by_ωB97M-V_kJ_per_mol": -49.0, "centre": "Ga2", "centre's_charge": 0.79, "centre's_neighbours": [{"atoms": "Ga2–P5", "group": "PH₂, which leaves", "length_ang": 2.33, "bond_order": 0.96, "charge": -0.19}, {"atoms": "Ga2–Cl3", "group": "Cl", "length_ang": 2.233, "bond_order": 0.81, "charge": -0.44, "hydrogen_bonds_accepted": 0, "angle_from_the_leaving_atom": 122}, {"atoms": "Ga2–Cl4", "group": "Cl", "length_ang": 2.264, "bond_order": 0.75, "charge": -0.44, "hydrogen_bonds_accepted": 1, "angle_from_the_leaving_atom": 114}, {"atoms": "Ga2–O9", "group": "OH₂", "length_ang": 1.963, "bond_order": 0.45, "charge": -0.71, "hydrogen_bonds_accepted": 0, "angle_from_the_leaving_atom": 108}]}, {"point": "saddle 1", "what": "Between the two ends of its descents, Ga2–F6 forms and H14 moves from F6 to O8.", "unstable_mode_per_cm": "121i", "that_mode_mostly_changes": ["O8–H14", "Ga2–F6", "F6–H14"], "free_energy_at_25_C_kJ_per_mol": {"ωB97M-V": 23.8, "PBE0-D3(BJ)": 25.9, "r²SCAN-D4": 18.7, "LC-ωPBE-D3(BJ)": 25.0, "ωB97M-V in C-PCM": 21.2}, "energy_without_thermal_terms_by_ωB97M-V_kJ_per_mol": -22.9, "centre": "Ga2", "centre's_charge": 0.77, "centre's_neighbours": [{"atoms": "Ga2–P5", "group": "PH₂, which leaves", "length_ang": 2.34, "bond_order": 0.94, "charge": -0.2}, {"atoms": "Ga2–O1", "group": "OH₂", "length_ang": 2.138, "bond_order": 0.32, "charge": -0.71, "hydrogen_bonds_accepted": 0, "angle_from_the_leaving_atom": 95}, {"atoms": "Ga2–Cl3", "group": "Cl", "length_ang": 2.267, "bond_order": 0.74, "charge": -0.44, "hydrogen_bonds_accepted": 1, "angle_from_the_leaving_atom": 126}, {"atoms": "Ga2–Cl4", "group": "Cl", "length_ang": 2.248, "bond_order": 0.79, "charge": -0.45, "hydrogen_bonds_accepted": 0, "angle_from_the_leaving_atom": 123}, {"atoms": "Ga2–F6", "group": "FH", "length_ang": 2.238, "bond_order": 0.23, "charge": -0.54, "hydrogen_bonds_accepted": 0, "angle_from_the_leaving_atom": 88}], "other_changing_bonds": [{"atoms": "F6–H14", "length_ang": 1.119, "bond_order": 0.43}, {"atoms": "O8–H14", "length_ang": 1.234, "bond_order": 0.4}], "other_imaginary_modes_counted_as_real_per_cm": ["36i"]}, {"point": "intermediate 1", "what": "an intermediate with the bond whole, and a new group other than water on the metal", "molecules": "GaH₂PCl₂F⁻ + H₃O⁺ + 3 H₂O", "free_energy_at_25_C_kJ_per_mol": {"ωB97M-V": 4.7, "PBE0-D3(BJ)": -3.4, "r²SCAN-D4": -5.0, "LC-ωPBE-D3(BJ)": 3.0, "ωB97M-V in C-PCM": 2.8}, "energy_without_thermal_terms_by_ωB97M-V_kJ_per_mol": -56.9, "centre": "Ga2", "centre's_charge": 0.83, "centre's_neighbours": [{"atoms": "Ga2–P5", "group": "PH₂, which leaves", "length_ang": 2.335, "bond_order": 0.92, "charge": -0.2}, {"atoms": "Ga2–Cl3", "group": "Cl", "length_ang": 2.237, "bond_order": 0.8, "charge": -0.44, "hydrogen_bonds_accepted": 0, "angle_from_the_leaving_atom": 120}, {"atoms": "Ga2–Cl4", "group": "Cl", "length_ang": 2.261, "bond_order": 0.75, "charge": -0.45, "hydrogen_bonds_accepted": 1, "angle_from_the_leaving_atom": 113}, {"atoms": "Ga2–F6", "group": "F", "length_ang": 1.878, "bond_order": 0.47, "charge": -0.6, "hydrogen_bonds_accepted": 1, "angle_from_the_leaving_atom": 111}]}, {"point": "saddle 2", "what": "Between the two ends of its descents, H14 moves from O1 to P5.", "unstable_mode_per_cm": "964i", "that_mode_mostly_changes": ["O1–H14", "P5–H14"], "free_energy_at_25_C_kJ_per_mol": {"ωB97M-V": 45.3, "PBE0-D3(BJ)": 30.5, "r²SCAN-D4": 25.0, "LC-ωPBE-D3(BJ)": 32.0, "ωB97M-V in C-PCM": 39.7}, "energy_without_thermal_terms_by_ωB97M-V_kJ_per_mol": -6.8, "centre": "Ga2", "centre's_charge": 0.89, "centre's_neighbours": [{"atoms": "Ga2–P5", "group": "PH₃, which leaves", "length_ang": 2.352, "bond_order": 0.8, "charge": 0.09}, {"atoms": "Ga2–Cl3", "group": "Cl", "length_ang": 2.231, "bond_order": 0.79, "charge": -0.43, "hydrogen_bonds_accepted": 1, "angle_from_the_leaving_atom": 110}, {"atoms": "Ga2–Cl4", "group": "Cl", "length_ang": 2.213, "bond_order": 0.84, "charge": -0.42, "hydrogen_bonds_accepted": 0, "angle_from_the_leaving_atom": 116}, {"atoms": "Ga2–F6", "group": "F", "length_ang": 1.845, "bond_order": 0.51, "charge": -0.61, "hydrogen_bonds_accepted": 1, "angle_from_the_leaving_atom": 108}], "other_changing_bonds": [{"atoms": "O1–H14", "length_ang": 1.361, "bond_order": 0.29}, {"atoms": "P5–H14", "length_ang": 1.603, "bond_order": 0.64}]}, {"point": "intermediate 2", "what": "an intermediate with the bond whole, and a new group other than water on the metal", "molecules": "GaH₅POCl₂F + 3 H₂O", "free_energy_at_25_C_kJ_per_mol": {"ωB97M-V": -5.9, "PBE0-D3(BJ)": -0.3, "r²SCAN-D4": -11.1, "LC-ωPBE-D3(BJ)": -11.8, "ωB97M-V in C-PCM": -15.5}, "energy_without_thermal_terms_by_ωB97M-V_kJ_per_mol": -56.0, "centre": "Ga2", "centre's_charge": 0.94, "centre's_neighbours": [{"atoms": "Ga2–P5", "group": "PH₃, which leaves", "length_ang": 2.562, "bond_order": 0.53, "charge": 0.27}, {"atoms": "Ga2–O1", "group": "OH₂", "length_ang": 2.015, "bond_order": 0.4, "charge": -0.72, "hydrogen_bonds_accepted": 0, "angle_from_the_leaving_atom": 171}, {"atoms": "Ga2–Cl3", "group": "Cl", "length_ang": 2.246, "bond_order": 0.76, "charge": -0.46, "hydrogen_bonds_accepted": 0, "angle_from_the_leaving_atom": 91}, {"atoms": "Ga2–Cl4", "group": "Cl", "length_ang": 2.244, "bond_order": 0.77, "charge": -0.45, "hydrogen_bonds_accepted": 0, "angle_from_the_leaving_atom": 91}, {"atoms": "Ga2–F6", "group": "F", "length_ang": 1.86, "bond_order": 0.48, "charge": -0.61, "hydrogen_bonds_accepted": 1, "angle_from_the_leaving_atom": 84}]}, {"point": "saddle 3", "what": "Between the two ends of its descents, Ga2–P5 breaks.", "unstable_mode_per_cm": "68i", "that_mode_mostly_changes": ["Ga2–P5"], "free_energy_at_25_C_kJ_per_mol": {"ωB97M-V": -10.1, "PBE0-D3(BJ)": 0.6, "r²SCAN-D4": -9.5, "LC-ωPBE-D3(BJ)": -10.6, "ωB97M-V in C-PCM": -17.7}, "energy_without_thermal_terms_by_ωB97M-V_kJ_per_mol": -54.2, "note": "By ωB97M-V, with the thermal terms, it lies under a neighbouring minimum, and so is no barrier from that side.", "centre": "Ga2", "centre's_charge": 1.03, "centre's_neighbours": [{"atoms": "Ga2–P5", "group": "PH₃, which leaves", "length_ang": 3.157, "bond_order": 0.21, "charge": 0.13}, {"atoms": "Ga2–O1", "group": "OH₂", "length_ang": 1.951, "bond_order": 0.45, "charge": -0.72, "hydrogen_bonds_accepted": 0, "angle_from_the_leaving_atom": 173}, {"atoms": "Ga2–Cl3", "group": "Cl", "length_ang": 2.196, "bond_order": 0.84, "charge": -0.4, "hydrogen_bonds_accepted": 0, "angle_from_the_leaving_atom": 84}, {"atoms": "Ga2–Cl4", "group": "Cl", "length_ang": 2.198, "bond_order": 0.83, "charge": -0.41, "hydrogen_bonds_accepted": 0, "angle_from_the_leaving_atom": 82}, {"atoms": "Ga2–F6", "group": "F", "length_ang": 1.83, "bond_order": 0.52, "charge": -0.6, "hydrogen_bonds_accepted": 1, "angle_from_the_leaving_atom": 76}]}, {"point": "the products' complex", "molecules": "GaH₂OCl₂F + H₃P + 3 H₂O", "free_energy_at_25_C_kJ_per_mol": {"ωB97M-V": -20.2, "PBE0-D3(BJ)": -14.1, "r²SCAN-D4": -22.4, "LC-ωPBE-D3(BJ)": -23.4, "ωB97M-V in C-PCM": -23.4}, "energy_without_thermal_terms_by_ωB97M-V_kJ_per_mol": -65.1, "centre": "Ga2", "centre's_charge": 1.12, "centre's_neighbours": [{"atoms": "Ga2–P5", "group": "PH₃, which leaves", "length_ang": 4.301, "bond_order": 0, "charge": 0.06}, {"atoms": "Ga2–O1", "group": "OH₂", "length_ang": 1.902, "bond_order": 0.49, "charge": -0.73, "hydrogen_bonds_accepted": 0}, {"atoms": "Ga2–Cl3", "group": "Cl", "length_ang": 2.19, "bond_order": 0.85, "charge": -0.41, "hydrogen_bonds_accepted": 0}, {"atoms": "Ga2–Cl4", "group": "Cl", "length_ang": 2.186, "bond_order": 0.86, "charge": -0.4, "hydrogen_bonds_accepted": 0}, {"atoms": "Ga2–F6", "group": "F", "length_ang": 1.825, "bond_order": 0.54, "charge": -0.6, "hydrogen_bonds_accepted": 1}]}], "barrier": {"at_25_C_kJ_per_mol": {"ωB97M-V": 45.3, "PBE0-D3(BJ)": 33.9, "r²SCAN-D4": 30.0, "LC-ωPBE-D3(BJ)": 32.0, "ωB97M-V in C-PCM": 39.7}, "range_over_the_methods_kJ_per_mol": 15.3, "that_range_as_percent_of_ωB97M-V's_barrier": 34, "by_ωB97M-V_it_runs": "from the separate reactants to saddle 2", "its_parts_by_ωB97M-V_kJ_per_mol": {"energy_in_a_vacuum": -53.6, "the_continuum": 46.8, "zero_point_energy": -1.0, "thermal_enthalpy": -0.6, "minus_T_times_entropy": 53.8}, "the_same_rise_by_the_structures'_B3LYP-D4_kJ_per_mol": 28.5}, "rates": [{"celsius": 25, "barrier_by_ωB97M-V_kJ_per_mol": 45.3, "log10_of_the_rate_per_second_with_1_mol_per_L_of_etchant": {"ωB97M-V": 4.9, "PBE0-D3(BJ)": 6.9, "r²SCAN-D4": 7.5, "LC-ωPBE-D3(BJ)": 7.2, "ωB97M-V in C-PCM": 5.8}}, {"celsius": 80, "barrier_by_ωB97M-V_kJ_per_mol": 55.7, "log10_of_the_rate_per_second_with_1_mol_per_L_of_etchant": {"ωB97M-V": 4.6, "PBE0-D3(BJ)": 6.8, "r²SCAN-D4": 7.6, "LC-ωPBE-D3(BJ)": 6.6, "ωB97M-V in C-PCM": 5.5}}], "another_path": {"mechanism": "binding first: the metal takes a new group, beside its waters or in place of one, and the bond breaks afterwards", "points": ["the reactants' complex", {"point": "saddle 4", "what": "Between the two ends of its descents, H11 moves from F6 to P5.", "unstable_mode_per_cm": "674i", "that_mode_mostly_changes": ["F6–H11", "P5–H11"], "free_energy_at_25_C_kJ_per_mol": {"ωB97M-V": 52.0, "PBE0-D3(BJ)": 35.1, "r²SCAN-D4": 30.4, "LC-ωPBE-D3(BJ)": 33.6, "ωB97M-V in C-PCM": 51.0}, "energy_without_thermal_terms_by_ωB97M-V_kJ_per_mol": 2.4, "centre": "Ga2", "centre's_charge": 0.86, "centre's_neighbours": [{"atoms": "Ga2–P5", "group": "PH₃, which leaves", "length_ang": 2.356, "bond_order": 0.8, "charge": 0.09}, {"atoms": "Ga2–O1", "group": "OH₂", "length_ang": 1.937, "bond_order": 0.47, "charge": -0.73, "hydrogen_bonds_accepted": 0, "angle_from_the_leaving_atom": 106}, {"atoms": "Ga2–Cl3", "group": "Cl", "length_ang": 2.21, "bond_order": 0.84, "charge": -0.42, "hydrogen_bonds_accepted": 0, "angle_from_the_leaving_atom": 113}, {"atoms": "Ga2–Cl4", "group": "Cl", "length_ang": 2.209, "bond_order": 0.84, "charge": -0.41, "hydrogen_bonds_accepted": 0, "angle_from_the_leaving_atom": 116}], "other_changing_bonds": [{"atoms": "P5–H11", "length_ang": 1.59, "bond_order": 0.66}, {"atoms": "F6–H11", "length_ang": 1.286, "bond_order": 0.28}]}, {"point": "intermediate 3", "what": "an intermediate with the bond whole, and no new group other than water on the metal", "molecules": "GaH₆PO₂Cl₂ + HF + 2 H₂O", "free_energy_at_25_C_kJ_per_mol": {"ωB97M-V": 11.3, "PBE0-D3(BJ)": 12.8, "r²SCAN-D4": 3.1, "LC-ωPBE-D3(BJ)": 2.6, "ωB97M-V in C-PCM": 2.5}, "energy_without_thermal_terms_by_ωB97M-V_kJ_per_mol": -32.6, "centre": "Ga2", "centre's_charge": 0.92, "centre's_neighbours": [{"atoms": "Ga2–P5", "group": "PH₃, which leaves", "length_ang": 2.62, "bond_order": 0.49, "charge": 0.25}, {"atoms": "Ga2–O1", "group": "OH", "length_ang": 1.893, "bond_order": 0.55, "charge": -0.81, "hydrogen_bonds_accepted": 1, "angle_from_the_leaving_atom": 92}, {"atoms": "Ga2–Cl3", "group": "Cl", "length_ang": 2.245, "bond_order": 0.77, "charge": -0.45, "hydrogen_bonds_accepted": 0, "angle_from_the_leaving_atom": 88}, {"atoms": "Ga2–Cl4", "group": "Cl", "length_ang": 2.246, "bond_order": 0.77, "charge": -0.45, "hydrogen_bonds_accepted": 0, "angle_from_the_leaving_atom": 88}, {"atoms": "Ga2–O8", "group": "OH₂", "length_ang": 2.025, "bond_order": 0.39, "charge": -0.72, "hydrogen_bonds_accepted": 0, "angle_from_the_leaving_atom": 179}]}, {"point": "saddle 5", "what": "Between the two ends of its descents, Ga2–F6 forms and H10 moves from F6 to O7.", "unstable_mode_per_cm": "130i", "that_mode_mostly_changes": ["Ga2–F6", "F6–H10", "O7–H10"], "free_energy_at_25_C_kJ_per_mol": {"ωB97M-V": 41.2, "PBE0-D3(BJ)": 40.8, "r²SCAN-D4": 27.8, "LC-ωPBE-D3(BJ)": 29.0, "ωB97M-V in C-PCM": 33.9}, "energy_without_thermal_terms_by_ωB97M-V_kJ_per_mol": -7.5, "centre": "Ga2", "centre's_charge": 0.88, "centre's_neighbours": [{"atoms": "Ga2–P5", "group": "PH₃, which leaves", "length_ang": 2.414, "bond_order": 0.67, "charge": 0.34}, {"atoms": "Ga2–O1", "group": "OH", "length_ang": 1.854, "bond_order": 0.64, "charge": -0.88, "hydrogen_bonds_accepted": 1, "angle_from_the_leaving_atom": 120}, {"atoms": "Ga2–Cl3", "group": "Cl", "length_ang": 2.229, "bond_order": 0.8, "charge": -0.44, "hydrogen_bonds_accepted": 0, "angle_from_the_leaving_atom": 112}, {"atoms": "Ga2–Cl4", "group": "Cl", "length_ang": 2.287, "bond_order": 0.71, "charge": -0.5, "hydrogen_bonds_accepted": 0, "angle_from_the_leaving_atom": 99}, {"atoms": "Ga2–F6", "group": "F", "length_ang": 2.32, "bond_order": 0.19, "charge": -0.6, "hydrogen_bonds_accepted": 1, "angle_from_the_leaving_atom": 73}], "other_changing_bonds": [{"atoms": "F6–H10", "length_ang": 1.191, "bond_order": 0.36}, {"atoms": "O7–H10", "length_ang": 1.159, "bond_order": 0.47}]}, "intermediate 2", "saddle 3", "the products' complex"], "barrier_at_25_C_kJ_per_mol": {"ωB97M-V": 52.0, "PBE0-D3(BJ)": 44.2, "r²SCAN-D4": 35.4, "LC-ωPBE-D3(BJ)": 33.6, "ωB97M-V in C-PCM": 51.0}}, "net_reaction": {"about": "That bond's reaction with the neutral reagent, between separate molecules in the continuum with no explicit water, each at 1 mol/L but for water, which is pure. Against eight measured equilibria, ωB97M-V's net reactions are 28 kJ/mol (109%) too favourable for the four in which HF replaces a borate's OH, and 6 (47%) off on average for the rest. Against the NBS tables (Wagman et al., J. Phys. Chem. Ref. Data 11, Suppl. 2, 1982), ωB97M-V in SMD hydrates a lone HF 14 kJ/mol (43%) too weakly, and a water 4 kJ/mol (16%) too strongly, which by itself makes the side with HF too high.", "smiles": "F + [OH2]->[Ga]([PH2])([Cl])[Cl] >> P + [OH2]->[Ga]([F])([Cl])[Cl]", "free_energy_at_25_C_kJ_per_mol": {"ωB97M-V": -45.7, "PBE0-D3(BJ)": -33.6, "r²SCAN-D4": -46.9, "LC-ωPBE-D3(BJ)": -45.3, "CCSD(T)": -40.7, "ωB97M-V in C-PCM": -42.8}, "energy_without_thermal_terms_by_ωB97M-V_kJ_per_mol": -37.6}, "other_saddles_or_held_points": {"about": "These are the structures' own B3LYP-D4 energies, with no thermal terms, above the reactants' complex. None is on the paths above.", "list": [{"between": ["the products' complex", "intermediate 3"], "is_a_saddle": true, "energy_kJ_per_mol": 51.7, "changing_bonds_ang": ["Ga–P 2.43", "Ga–F 2.33", "F–H 1.16", "O–H 1.19"]}]}, "starts_in_the_search": 10069, "series": ["GaCl₂(H₂O) bound to an element of group V, in which what changes is the group that leaves", "GaCl₂(H₂O)–PH₂ with each etchant"], "structures_ang": {"the separate cluster": ["O 1.525 0.280 0.326", "Ga -0.293 0.586 -0.569", "P -1.892 -0.969 0.095", "Cl 0.382 0.533 -2.691", "Cl -0.582 2.704 0.054", "H 1.925 -0.589 0.137", "H 1.510 0.359 1.298", "H -1.016 -2.069 -0.121", "H -1.558 -0.834 1.471"], "the reactants' complex": ["O 0.309 -1.503 -1.634", "Ga -1.223 1.558 -0.108", "Cl -2.863 2.222 1.255", "Cl 0.702 2.340 0.792", "P -1.344 1.817 -2.420", "F 2.372 -1.513 1.887", "O -0.242 -1.104 2.593", "O 2.333 -0.323 -0.208", "O -1.180 -0.366 0.281", "H 0.324 -2.464 -1.771", "H 0.101 -1.115 -2.501", "H -1.462 3.232 -2.342", "H -2.747 1.593 -2.471", "H 0.717 -1.260 2.447", "H -0.287 -0.374 3.231", "H -0.826 -0.643 1.192", "H 1.945 0.553 -0.011", "H 1.668 -0.766 -0.792", "H -0.667 -0.872 -0.408", "H 2.369 -1.012 0.988"], "saddle 1": ["O -0.818 2.331 0.466", "Ga -0.167 0.691 -0.741", "Cl 1.986 1.326 -0.427", "Cl -0.997 1.624 -2.610", "P -1.327 -0.935 0.478", "F 0.579 -0.960 -2.056", "O 2.736 -1.447 1.144", "O 1.925 -2.618 -1.070", "O -3.463 2.151 0.746", "H -1.812 2.312 0.587", "H -0.605 3.209 0.110", "H -0.185 -1.746 0.707", "H -1.234 -0.257 1.723", "H 1.231 -1.747 -1.601", "H 2.550 -0.523 0.885", "H 2.112 -1.629 1.866", "H 2.270 -2.237 -0.203", "H 2.702 -2.805 -1.623", "H -3.694 1.697 1.572", "H -3.789 1.563 0.046"], "intermediate 1": ["O -1.643 -1.071 1.281", "Ga -0.659 2.298 -0.707", "Cl -0.957 4.198 -1.849", "Cl -2.391 2.121 0.737", "P 1.399 1.850 0.300", "F -1.066 0.995 -1.997", "O 1.093 -1.224 1.637", "O -1.207 -1.427 -1.200", "O 1.135 -2.386 -0.857", "H -1.895 -0.131 1.349", "H -0.703 -1.110 1.582", "H 1.486 3.109 0.952", "H 2.187 2.225 -0.820", "H 1.388 -0.309 1.446", "H -1.465 -1.306 -0.200", "H 1.585 -1.502 2.426", "H -0.249 -1.812 -1.167", "H -1.146 -0.494 -1.574", "H 1.276 -2.039 0.058", "H 1.832 -1.984 -1.398"], "saddle 2": ["O -1.261 0.068 -1.837", "Ga 1.107 -1.911 1.303", "Cl 2.802 -1.852 -0.146", "Cl 1.493 -3.427 2.867", "P -0.940 -2.095 0.158", "F 1.129 -0.279 2.163", "O -1.984 1.966 -0.071", "O 1.341 0.812 -1.721", "O 0.661 1.944 0.717", "H -1.635 0.798 -1.268", "H -0.298 0.314 -1.927", "H -1.959 -2.117 1.128", "H -0.994 -3.400 -0.363", "H -1.179 -0.966 -0.955", "H -2.227 2.836 -0.423", "H -1.067 2.072 0.278", "H 1.199 1.301 -0.875", "H 1.863 0.034 -1.459", "H 0.847 1.188 1.320", "H 1.104 2.712 1.109"], "intermediate 2": ["O 0.097 -1.219 -0.832", "Ga -0.574 -0.256 0.806", "Cl -1.493 1.452 -0.328", "Cl -1.867 -1.993 1.394", "P -1.053 0.907 3.038", "F 1.201 -0.134 1.351", "O 2.926 1.391 -0.048", "O -1.812 -1.993 -2.529", "O 1.893 0.126 -2.232", "H -0.624 -1.518 -1.455", "H 0.762 -0.704 -1.385", "H -0.660 0.232 4.210", "H -2.400 1.194 3.331", "H 2.309 0.908 0.547", "H 2.691 2.326 0.049", "H -0.458 2.168 3.241", "H -2.602 -1.435 -2.448", "H -2.127 -2.891 -2.339", "H 1.477 0.753 -2.843", "H 2.312 0.684 -1.528"], "saddle 3": ["O -0.891 0.446 1.463", "Ga -0.346 0.945 -0.343", "Cl 0.147 3.065 -0.048", "Cl -2.153 0.370 -1.453", "P 0.738 1.454 -3.264", "F 1.081 -0.190 -0.502", "O 0.874 1.007 3.333", "O 0.387 -2.818 -0.195", "O -1.465 -2.079 1.655", "H -0.862 -2.454 0.961", "H -0.214 0.656 2.178", "H 0.072 2.372 -4.115", "H 0.741 0.375 -4.184", "H 0.033 -3.152 -1.033", "H 0.850 1.951 3.563", "H 1.780 0.854 3.021", "H 0.691 -1.906 -0.392", "H 2.051 1.904 -3.556", "H -1.148 -0.533 1.565", "H -2.365 -2.269 1.347"], "the products' complex": ["O -0.353 -0.655 0.869", "Ga 0.273 -0.967 -0.900", "Cl -0.155 0.739 -2.206", "Cl 2.374 -1.559 -0.799", "P 3.312 1.986 -0.168", "F -0.747 -2.381 -1.439", "O 0.966 1.174 2.127", "O -2.892 -0.295 0.973", "O -3.434 -2.055 -1.018", "H -1.361 -0.467 0.940", "H 1.688 1.453 1.520", "H 4.502 1.218 -0.227", "H 3.950 3.248 -0.292", "H 2.983 1.853 -1.539", "H 1.418 0.829 2.914", "H -3.197 -0.882 0.231", "H -3.139 0.605 0.708", "H 0.155 0.061 1.388", "H -3.845 -1.685 -1.815", "H -2.500 -2.222 -1.268"], "saddle 4": ["O -0.838 -1.411 0.691", "Ga -2.085 0.047 0.953", "Cl -2.662 -0.101 3.082", "Cl -3.783 -0.412 -0.383", "P -0.892 2.014 0.444", "F 1.899 1.365 0.305", "O 1.758 0.133 -2.069", "O -0.206 -1.706 -1.792", "O 1.437 -0.803 1.789", "H 0.055 -1.231 1.146", "H 0.675 1.757 0.366", "H -1.254 2.998 1.381", "H -1.410 2.531 -0.757", "H 1.879 0.589 -1.201", "H 2.618 -0.265 -2.272", "H 0.514 -1.034 -1.937", "H -0.937 -1.430 -2.368", "H -0.616 -1.557 -0.297", "H 1.718 -0.015 1.259", "H 2.131 -1.467 1.660"], "intermediate 3": ["O 0.686 -1.017 0.202", "Ga -1.010 -0.199 0.003", "Cl -2.140 -0.507 -1.912", "Cl -1.919 0.969 1.692", "P -2.224 -2.316 0.956", "F 2.395 0.065 1.450", "O 1.460 0.940 -2.821", "O -0.111 1.463 -0.727", "O 1.532 2.591 1.034", "H 1.631 -0.423 0.899", "H 0.654 -1.951 0.459", "H -1.994 -2.707 2.291", "H -3.624 -2.168 0.968", "H -2.102 -3.557 0.298", "H 1.868 0.067 -2.700", "H 0.954 0.861 -3.646", "H 0.472 1.938 -0.063", "H 0.465 1.274 -1.521", "H 1.937 1.743 1.324", "H 1.069 2.933 1.814"], "saddle 5": ["O 0.174 1.636 0.279", "Ga -1.404 0.723 -0.055", "Cl -1.412 -0.904 -1.578", "Cl -2.543 2.400 -1.114", "P -2.960 0.296 1.739", "F -0.406 -0.799 1.384", "O 1.368 -2.090 0.541", "O 2.407 -1.107 -1.593", "O 1.770 1.495 -1.883", "H 0.498 -1.445 0.954", "H 0.689 1.130 0.928", "H -2.465 0.634 3.009", "H -4.195 0.962 1.680", "H -3.318 -1.055 1.872", "H 1.791 -1.668 -0.295", "H 2.066 -2.147 1.216", "H 3.374 -1.162 -1.575", "H 2.195 -0.142 -1.732", "H 1.220 1.637 -2.668", "H 1.151 1.605 -1.109"]}, "run_times": ["search by a learned potential (OrbMol-v2) plus a model of solvation, 5 runs (11 to 20 atoms): 125 to 1,045 s each on 16 vCPUs (AMD EPYC).", "convergence of saddles, with the descents to their ends, by B3LYP-D4 in C-PCM water, in PySCF, 7 runs (20 atoms): 367 to 575 s each on 8 vCPUs (AMD EPYC, Intel Xeon).", "relaxation of the lowest candidates by B3LYP-D4 in C-PCM water, in PySCF, 6 runs (20 atoms): 64 to 394 s each on 8 vCPUs (AMD EPYC, Intel Xeon).", "vibrations by B3LYP-D4 in C-PCM water, in PySCF, 10 runs (20 atoms): 349 to 576 s each on 16 vCPUs (AMD EPYC).", "def2-TZVPD single points in PySCF, in four functionals in SMD water, and in ωB97M-V also in C-PCM and a vacuum, 18 runs (2 to 20 atoms): 11 to 744 s each on 4 vCPUs (AMD EPYC, Intel Xeon).", "search by a learned potential (OrbMol-v2) plus a model of solvation, 4 runs (2 to 9 atoms): 11 to 281 s each on 4 vCPUs (AMD EPYC).", "relaxation of the lowest candidates by B3LYP-D4 in C-PCM water, in PySCF, 9 runs (2 to 11 atoms): 12 to 121 s each on 4 vCPUs (AMD EPYC, Intel Xeon).", "vibrations by B3LYP-D4 in C-PCM water, in PySCF, 6 runs (2 to 11 atoms): 7 to 290 s each on 4 vCPUs (AMD EPYC, Intel Xeon)."]}